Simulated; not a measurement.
{"formula": "Sr4HgF10", "space_group": "I4/m", "property": "Bader charges", "method": {"name": "r²SCAN, with Bader's analysis of the density", "program": "our DFT code", "known_error": "In our tests on over 100 crystals, our DFT code's and VASP's mean charges of an element differed by 0.01 e in the median, and by about 0.3 e at most, in perchlorates, where our DFT code's match a calculation with all the electrons."}, "notes": ["A Bader charge is not an oxidation state: in a salt it's usually smaller, and in an alloy it also counts how the atoms share the space.", "Our own script averages the atoms' charges, and gives any maximum of the density on a bond between two like atoms of a non-metal or metalloid to those atoms.", "The values leave out spin–orbit coupling.", "The remaining notes are on the crystal's structure and ground state.", "The gap of a halide in r²SCAN is typically 25 to 35% too narrow, by our tests.", "With spin–orbit coupling a gap in r²SCAN is usually too narrow, so it needn't be nearer the real one than the gap without."], "values": {"mean_charges_e": {"Sr": 1.72, "Hg": 1.37, "F": -0.82}, "mean_basin_volumes_Å3": {"Sr": 16.3, "Hg": 17.9, "F": 15.1}}, "structure": {"cell": {"a": 9.079, "c": 5.745}, "sites": [["Sr", "8h", 0.2015, 0.3998, 0], ["Hg", "2a", 0, 0, 0], ["F", "4d", 0, 0.5, 0.25], ["F", "16i", 0.0987, 0.1964, 0.245]], "relaxed_in": "r²SCAN", "starting_structure": "a calculated one from the Alexandria database"}, "ground_state": {"method": "r²SCAN", "program": "our DFT code", "energy_above_hull_meV_per_atom": 6, "magnetic_order": "none"}, "run_times": {"this_property": ["Our DFT code, r²SCAN single point with Bader charges (15 atoms, 160 k-points): 28 s on 4 vCPUs (Intel Xeon)."]}}